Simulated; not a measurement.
{"formula": "YVO4", "space_group": "I4_1/amd", "property": "the optical frequencies, with the atoms that move in each", "method": {"name": "lattice dynamics at Γ, starting from the crystal as relaxed in PBE0", "program": "our DFT code", "run_in": "PBE0", "as_run": ["Our DFT code calculated the vibrations at Γ by perturbation theory in PBE0, for the relaxed crystal. The force constants come from a coarser k-mesh than usual, and are corrected by the change that r²SCAN shows between the two."], "in_general": "The harmonic frequencies at the zone centre of the primitive cell are calculated in the ground state's own method and magnetic order, for a metal or an insulator. They leave out the longitudinal shift, anharmonicity and the rest of the zone, so they can't show that a crystal is stable. Against 15 or more crystals' measurements, r²SCAN's and HSE06's highest frequency was typically 2 or 3% off, more if soft. Our DFT code gives the force constants, or VASP the forces on displaced atoms, from which our own scripts take them. The scripts impose the crystal's symmetry and the acoustic sum rule, and find the modes."}, "notes": ["Our DFT code calculated the vibrations at Γ by perturbation theory in PBE0, for the relaxed crystal. The force constants come from a coarser k-mesh than usual, and are corrected by the change that r²SCAN shows between the two."], "structure": {"origin_choice": 2, "cell": {"a": 7.122, "c": 6.263}, "sites": [["Y", "4a", 0, 0.75, 0.125], ["V", "4b", 0, 0.25, 0.375], ["O", "16h", 0, 0.067, 0.2021]], "relaxed_in": "PBE0", "starting_structure": "a measured one from the Crystallography Open Database"}, "values": {"lowest_optical_vibration_at_Γ_in_cm⁻¹": 105, "highest_vibration_at_Γ_without_the_longitudinal_shift_in_cm⁻¹": 940}, "notes_on_the_results": {"notes": ["Optical vibrations at Γ in cm⁻¹, each with the element that has the largest share of its kinetic energy: 105 (100% O), 139 (×2, 53% Y), 158 (87% Y), 167 (×2, 76% O), 187 (100% O), 196 (×2, 42% Y), 228 (52% Y), 249 (×2, 49% O), 260 (×2, 85% O), 264 (51% O), 275 (100% O), 319 (×2, 82% O), 361 (100% O), 387 (100% O), 400 (×2, 87% O), 458 (66% O), 464 (100% O), 497 (79% O), 801 (×2, 66% O), 829 (60% O), 836 (66% O), 861 (×2, 69% O), 923 (100% O), 940 (100% O). In a polar crystal these are the transverse frequencies.", "Each element's frequency in cm⁻¹, if one of its atoms moved in every primitive cell, all in step, with the other atoms held, as a root mean square over sites and directions: Y 182, V 527 and O 508. The root mean square of all the frequencies at Γ, with the three acoustic ones as zero, is 473 cm⁻¹."]}, "run_times": {"this_calculation": ["Our DFT code, PBE0 DFPT Γ-point phonons with their ground state (12 atoms, 45 k-points): 6.2 min on 16 vCPUs (AMD EPYC).", "Our DFT code, r²SCAN DFPT Γ-point phonons with their ground state, 2 runs (12 atoms): 31 s (45 k-points) and 55 s (4×4×4 k-mesh) on 16 vCPUs (AMD EPYC).", "Together these used 2.0 vCPU-hours."]}}